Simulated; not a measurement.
{"formula": "TaSeS", "space_group": "P-3m1", "property": "electric field gradients and quadrupole couplings", "method": {"name": "r²SCAN+rVV10", "program": "dft", "known_error": "In our tests on 74 crystals, none a known magnet or with a U, 83 quadrupole couplings lay typically 10% from the measured ones, but small ones can be far off, and in four salts with nearly degenerate d orbitals Fe's Mössbauer splittings were mostly 1.6 to 3 times too large."}, "notes": ["The gradients are for atoms at rest. Vzz is the tensor's principal value of largest size. A coupling is the size of eQVzz/h, for the isotope's tabulated quadrupole moment Q (Stone, IAEA, INDC(NDS)-0833, 2021).", "Spin–orbit coupling is left out, which can move the gradients at and beside Ta. In our tests it moved some heavy elements' by next to nothing, and Bi's in Bi₂Se₃ by over half.", "The gradients are those of the magnetic state, whose order, uneven filling of the orbitals or slight distortion can give a site a gradient or an asymmetry that the structure's symmetry forbids. Where it makes a site's atoms differ, the largest is given. An NQR line leaves out the hyperfine field of that order, which would split it.", "The remaining notes are on the crystal's structure and ground state.", "The magnetic orders were compared without spin–orbit coupling, which is strong on Ta, and can change which is lowest."], "caution": "Some of these results are doubtful; see the notes after them.", "values": {"sites": {"Ta": {"Vzz_1e21_V_per_m2": -15.7, "asymmetry": 0.0, "isotope": "181Ta", "quadrupole_coupling_size_MHz": 1207, "highest_NQR_line_MHz": 259}, "Se": {"Vzz_1e21_V_per_m2": -7.35, "asymmetry": 0.0}, "S": {"Vzz_1e21_V_per_m2": -2.6, "asymmetry": 0.0, "Vzz_axis": "along c", "isotope": "33S", "quadrupole_coupling_size_MHz": 4.37, "highest_NQR_line_MHz": 2.18}}}, "structure": {"cell": {"a": 3.392, "c": 12.592}, "sites": [["Ta", "2c", 0, 0, 0.2357], ["Se", "2d", "1/3", "2/3", 0.3716], ["S", "2d", "1/3", "2/3", 0.1163]], "relaxed_in": "r²SCAN+rVV10", "starting_structure": "a calculated one from the Alexandria database"}, "ground_state": {"method": "r²SCAN+rVV10", "program": "dft", "energy_above_hull_meV_per_atom": 6, "magnetic_order": "ferromagnetic", "kind_of_order_is_decided_in_this_method": false}, "notes_on_the_results": {"notes": ["By Löwdin's projections, S's p orbital along the axis of Vzz holds 1.54 electrons, and the two across it 1.46 each on average. These counts move charge from anions to cations, so they compare only between sites with like neighbours, and to about 0.03 electron. In our tests an imbalance of under 0.2 electron followed the gradient poorly.", "At Ta and Se, a coarser mesh of k-points may change the gradient by up to a quarter, or by 0.04 × 10²¹ V/m² where it is small.", "The remaining notes are on the crystal's structure and ground state.", "The crystal's relaxation began in space group C2/m with 6 atoms in the primitive cell, and ended within 0.03 Å of the higher symmetry of space group P-3m1.", "The magnetic order is undecided, since the lowest states are too close to rank with confidence. DFT often gives a metal weak moments that the real one lacks, so this one's may not be real.", "Spin–orbit coupling takes the ground state's density of states at the Fermi level from 0.45 to 0.59 per eV per atom."]}, "run_times": {"this_property": ["r²SCAN+rVV10 single point with electric field gradients, 2 runs (6 atoms, spin-polarised): 65 s (1,568 k-points) and 72 s (3,136 k-points) on 16 vCPUs (AMD EPYC).", "r²SCAN+rVV10 single point (6 atoms, 756 k-points, spin-polarised): 59 s on 16 vCPUs (AMD EPYC).", "Together these used 52 vCPU-minutes."]}}